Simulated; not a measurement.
{"formula": "Be2SeS", "space_group": "I-42d", "property": "point defect", "of": {"defect": "Se on S's site"}, "method": {"name": "DD-RSH-CAM supercell at one k-point, with the atoms held where r²SCAN left them after a search in PBEsol, and corrected for its size", "program": "VASP 6.6.1, with our DFT code for the band gap and the permittivities, and pydefect 0.10.1 for the correction"}, "notes": ["Charges from +2 to −2 were calculated, in a supercell of 64 atoms whose images lie 10.0 Å apart. There, at one mean-value k-point, away from Γ, VASP relaxed twelve defect structures with PBEsol, and then, with r²SCAN, the best at each charge that the defect held. A relaxation stops, often at its first step in the second functional, once it is predicted to gain under 4 meV more in the first or 8 meV in the second, and that gain is counted. One that runs out of steps may have up to 50 meV left. The size correction (after Kumagai and Oba) uses a static permittivity of 7.3.", "An electron that might trap itself beside it wasn't sought. Only the nearest neighbours are listed, so longer bonds may be left out.", "The remaining notes are on the crystal's structure and ground state.", "The gap in r²SCAN is typically 20 to 30% too narrow, by our tests."], "values": {"host_band_gap_eV": 4.21, "stable_charges": [0], "transition_levels": []}, "structure": {"cell": {"a": 5.015, "c": 10.022}, "sites": [["Be", "8d", 0.268, 0.25, 0.125], ["Se", "4a", 0, 0, 0], ["S", "4b", 0, 0, 0.5]], "relaxed_in": "r²SCAN", "starting_structure": "a calculated one from the Alexandria database"}, "ground_state": {"method": "r²SCAN", "program": "our DFT code", "energy_above_hull_meV_per_atom": 10, "magnetic_order": "none"}, "notes_on_the_results": {"notes": ["VASP then ran DD-RSH-CAM on one of the defect's structures and on the perfect cell, with the atoms held. Those are the states that were stable in r²SCAN or might become so, and the hybrid hasn't tested any other charge. The valence-band top is the perfect cell's highest level, moved by r²SCAN's step from its k-point to the true top, and the gap of 4.2 eV is DD-RSH-CAM's by our DFT code. DD-RSH-CAM's share of exact exchange falls from 100% at short range to 19% at long range, which is the inverse of the crystal's electronic permittivity, and is half way between at 0.4 Å.", "The defect is neutral at every Fermi level, with no level found in the gap. No positive state was found to be stable in the gap. No negative state was found to be stable in the gap.", "Counting from the valence-band top, the study from r²SCAN's energies, in HSE06's gap of 3.7 eV, has no level in the gap.", "At a charge of 0, it has 4 Be at 2.21 Å, where S had 4 Be at 2.12 Å."], "on_the_method": {"known_error": "This sort of defect wasn't checked systematically, but donors' levels deeper than 0.1 eV were 0.4 eV from measured ones on average, and anion vacancies' 0.2 eV."}}, "run_times": {"this_property": ["Our DFT code, r²SCAN DFPT permittivity and Born charges with their ground state (8 atoms, 75 k-points, further k-points of its own for the field's response): 14 s on 4 vCPUs (AMD EPYC).", "Our DFT code, RPA@r²SCAN dielectric matrix at one q-point with its ground state (8 atoms, 9 k-points, 1,131 empty bands, 150 eV screening cutoff): 23 s on 16 vCPUs (Intel Xeon).", "Our DFT code, DD-RSH-CAM single point (8 atoms, 75 k-points): 16 s on 16 vCPUs (Intel Xeon).", "Our DFT code, DD-RSH-CAM's screened stand-in single point with band energies (8 atoms, 75 k-points, bands at 1 k-point): 25 s on 16 vCPUs (Intel Xeon).", "Our DFT code, r²SCAN single point (8 atoms, 75 k-points): 5 s on 4 vCPUs (Intel Xeon).", "Our DFT code, HSE06 single point with band energies (8 atoms, 75 k-points, bands at 1 k-point): 10 s on 16 vCPUs (AMD EPYC).", "Our DFT code, r²SCAN single point with band energies (8 atoms, 147 k-points, bands at 4 k-points): 6 s on 4 vCPUs (Intel Xeon).", "Our DFT code, r²SCAN DFPT Γ-point phonons, permittivity and Born charges with their ground state (8 atoms, 75 k-points, further k-points of its own for the field's response): 25 s on 4 vCPUs (AMD EPYC).", "pydefect, finite-size charge corrections, 10 runs: 2 to 3 s each on 4 vCPUs, summing to 26 s.", "Its runs, timed or not, include those on the perfect crystal, and the semilocal search for the defect's structures."]}}